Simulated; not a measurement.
{"formula": "BaYCuS3", "space_group": "Cmcm", "property": "band gap's change with temperature", "method": {"name": "the non-adiabatic theory of Allen, Heine and Cardona, with r²SCAN's electrons and harmonic phonons from displaced atoms in a supercell, and a learned potential's thermal expansion", "program": "VASP 6.6.1, with our DFT code for the Born charges, the electronic permittivity and the expansion's effect on the gap; UPET 0.3.1 for the learned potentials; phonopy 4.13.0 to test the phonons; and our own scripts for the force constants, the longest polar waves, Fröhlich's estimate and the expansion", "known_error": "In our tests on tetrahedral group IV, III–V and II–VI semiconductors, 12 slopes near 300 K were typically 12% off measurement, mostly too gentle, and 15 zero-point shifts 40% off (most against the values in Miglio et al., arXiv:2011.12765), mostly too large in size, but other crystals may err far more: in LiH the method missed nearly all of the gap's measured fall from 0 to 300 K."}, "notes": ["Each shift, and each change of the cell, is from the static crystal, whose atoms are at rest. A band edge's shift is positive upward in energy. The edges' wave vectors are the ground state's, and a real or warm crystal may order its valleys otherwise. Excitons, spin–orbit coupling and the phonons' anharmonicity are left out.", "The thermal expansion is by the quasi-harmonic approximation to first order, in the learned potential PET-OMAD, on a structure that the potential relaxed and DFT didn't. Its strains are put on the cell that is given, and DFT gives their effect on the gap.", "Such potentials' expansions are typically 10 to 20% off measurement, and sometimes far more, and they often err on which axis expands more.", "The phonons were calculated in one supercell, of 72 atoms and with one wave vector for its electrons, and interpolated to a mesh of 18×18×8, with a correction for longer polar waves.", "A broadening of the levels by 20 meV leaves the polar phonons' part of the slope unsure by about 20%, and usually too steep.", "The real gap of some compounds of Cu widens with warming. If this is such a crystal, even the slope's sign may be wrong. After our tests, and with our DFT code, this method gave PbTe +0.03 meV/K in all and −0.08 at a fixed lattice, against a measured +0.3 to +0.5 (quoted in arXiv:1809.02643).", "Fröhlich's binding, αħω, is what the field of the polar phonons alone would give a carrier at its band edge, and is only for comparison. Its mass is the square of the mean of √m over directions and over the edge's bands, a polar phonon's energy from the edge.", "A band edge's k is in the reciprocal vectors of the cell that is given.", "The gap at 300 K is the ground state's gap plus the shift, so it has that gap's error.", "The remaining notes are on the crystal's structure and ground state.", "r²SCAN puts Cu's and Ag's filled d levels too high, so such a compound's gap is typically 0.6 to 1.1 eV too narrow, and can close."], "caution": "Some of these results are doubtful; see the notes after them.", "structure": {"cell": {"a": 4.012, "b": 13.524, "c": 10.242}, "sites": [["Ba", "4c", 0, 0.256, 0.25], ["Y", "4a", 0, 0, 0], ["Cu", "4c", 0, 0.5322, 0.25], ["S", "4c", 0, 0.9347, 0.25], ["S", "8f", 0, 0.3687, 0.5644]], "relaxed_in": "r²SCAN", "starting_structure": "a calculated one from the Materials Project"}, "values": {"slope_at_300_K_meV_per_K": -0.27, "zero_point_shift_meV": -111, "shift_at_300_K_meV": -159, "change_from_0_to_300_K_meV": -48, "band_gap_at_300_K_in_r²SCAN_eV": 1.25, "by_vibrations_at_a_fixed_lattice": {"slope_at_300_K_meV_per_K": -0.31, "zero_point_shift_meV": -117, "shift_at_300_K_meV": -174}, "by_thermal_expansion": {"slope_at_300_K_meV_per_K": 0.04, "zero_point_shift_meV": 6, "shift_at_300_K_meV": 15}, "valence_edge_at_a_fixed_lattice": {"at": "Γ", "slope_at_300_K_meV_per_K": 0.17, "zero_point_shift_meV": 64, "shift_at_300_K_meV": 94}, "conduction_edge_at_a_fixed_lattice": {"at": "the zone-boundary point k = (0, 1, 0)", "slope_at_300_K_meV_per_K": -0.14, "zero_point_shift_meV": -53, "shift_at_300_K_meV": -80}, "frohlich_coupling": {"hole": 2.0, "electron": 1.6}, "frohlich_binding_meV": {"hole": 61, "electron": 50}, "frohlich_mass_m_e": {"hole": 0.92, "electron": 0.63}, "mean_electronic_permittivity": 6.0, "mean_static_permittivity": 14.1, "mean_polar_phonon_meV": 31, "mean_phonon_meV": 21, "rms_displacement_along_one_axis_pm": {"S": {"0 K": 5.1, "300 K": 9.1}, "Cu": {"0 K": 5.2, "300 K": 11.7}, "Y": {"0 K": 3.9, "300 K": 8.5}, "Ba": {"0 K": 4.1, "300 K": 10.9}}, "volume_change_in_a_learned_potential_percent": {"0 K": 0.61, "300 K": 1.76}, "axes_change_at_300_K_in_a_learned_potential_percent": {"a": 0.56, "b": 0.82, "c": 0.36}}, "ground_state": {"method": "r²SCAN", "program": "our DFT code", "energy_above_hull_meV_per_atom": 0, "band_gap_eV": 1.41, "magnetic_order": "none"}, "notes_on_the_results": {"notes": ["A second learned potential, PET-MAD, gives its own expansion, likewise of a structure that it relaxed, which moves the gap by +7 meV at 0 K and +18 meV at 300 K, with a slope of +0.051 meV/K.", "Halving that mesh moves the shifts at 0 and 300 K by 18 and 9 meV, and the slope by 0.05 meV/K.", "The conduction edge's shift was taken 0.05 Å⁻¹ from it, at the nearest point that the sums' meshes hold, which makes it less sure.", "In VASP's runs for the vibrations, the gap between the wave vectors of the ground state's edges is 1.43 eV before any shift."]}, "run_times": {"this_property": ["Our DFT code, r²SCAN single point, 8 runs (12 atoms): from 9 s (81 k-points) to 16 s (144 k-points) on 4 vCPUs (AMD EPYC), summing to 1.7 min.", "Our DFT code, r²SCAN DFPT permittivity and Born charges with their ground state (12 atoms, 81 k-points, further k-points of its own for the field's response): 39 s on 16 vCPUs (AMD EPYC).", "The learned potential PET-OMAD, relaxation, and quasi-harmonic phonons in supercells (12-atom unit cell): 1.9 min on 4 vCPUs (AMD EPYC).", "Our DFT code, r²SCAN single point with band energies, 8 runs (12 atoms, 48 k-points): from 9 s (bands at 7 k-points) to 17 s (bands at 31 k-points) on 4 vCPUs (AMD EPYC), summing to 1.9 min.", "The learned potential PET-MAD, relaxation, and quasi-harmonic phonons in supercells (12-atom unit cell): 2.6 min on 4 vCPUs (AMD EPYC)."]}}